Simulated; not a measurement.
{"formula": "La5Ru3Al2", "space_group": "I2_13", "property": "dilute substitutional solute", "of": {"solute": "As"}, "method": {"name": "r²SCAN supercell, relaxed in a fixed cell and corrected for its strain", "program": "dft", "known_error": "In pure non-magnetic metals, plain r²SCAN missed 22 measured heats of solution by 0.13 eV on average and up to 0.5, 32 changes of volume by 0.6 Å³ and up to 3.8, with transition metals' the worst, and 18 bindings with a vacancy by 0.07 eV and up to 0.2, and all three heats at saturation were 0.3 to 0.7 eV too high; no compound was checked."}, "notes": ["One atom of As took the place of one of Al or Ru or La in a supercell of 60 atoms that repeats every 10.0 Å, and the atoms were relaxed in the fixed cell. Each of four unlike sites was calculated.", "An element's sites are numbered in the order in which the structure lists them."], "structure": {"cell": {"a": 9.952}, "sites": [["La", "8a", 0.1049, 0.1049, 0.1049], ["La", "12b", 0.4405, 0, 0.25], ["Ru", "12b", 0.8655, 0, 0.25], ["Al", "8a", 0.2924, 0.2924, 0.2924]], "relaxed_in": "r²SCAN", "starting_structure": "a calculated one from the Materials Project"}, "values": {"replaces": "Al", "heat_of_solution_from_its_element_eV": -2.39, "chemical_potential_of_the_replaced_atom_for_that_heat_from_its_element_eV": -1.09, "heat_of_solution_at_saturation_eV": 0.98, "change_of_volume_Å3_per_solute_atom": -3.8}, "ground_state": {"method": "r²SCAN", "program": "dft", "energy_above_hull_meV_per_atom": 0, "magnetic_order": "none"}, "notes_on_the_results": {"notes": ["Its heat of solution on Al is −2.39 eV, counted from black As (space group Cmce, not its usual form), so dissolving it gives off heat. That is for the growth of the host that favours the solute most, with a chemical potential, counted from the element at 0 K, of −1.09 eV for Al, in equilibrium with solid La₂Ru from OQMD and solid RuAl from the Materials Project. The heat would be −2.19 eV on Ru, −1.20 eV on La1 and 0.58 eV on La2, in the growth that favours each. So those differences needn't be site preferences. The As prefers the site of Al to that of Ru by 0.74 eV where the host is grown poorest in Al or La, and the site of Ru to that of Al by 0.06 eV where it is poorest in Ru. At saturation the heat on Al is 0.98 eV, with chemical potentials, counted from the elements at 0 K, of −3.36 eV for As and −1.09 eV for Al, in equilibrium with solid La₂Ru from OQMD, solid RuAl from the Materials Project and solid LaAs from the Materials Project. That heat depends on how stable solid La₂Ru really is, for which only a predicted structure was used. The higher the heat at saturation, the less dissolves.", "With the As on Al, relaxing moves the nearest atoms: 3 Ru by 0.01 Å inwards on average. The As ends 0.15 Å off the site, and as nearest neighbours has 3 Ru at 2.63 Å. By the cell's stress and the host's bulk modulus, each atom of As would shrink the crystal by 3.8 Å³, or 15% of a mean atom's volume. This state has no moments, and no run started with one on the solute.", "On Ru the As would change the volume by +12.0 Å³, and has 2 Al at 2.85 Å and 6 La at 3.04 to 3.27 Å. On La1 it would change the volume by −14.9 Å³, and has 3 Ru at 2.70 Å, 1 Al at 3.24 Å and 3 La at 3.28 to 3.32 Å. On La2 it would change the volume by −14.0 Å³, ends 0.80 Å off the site, and has 3 Ru at 2.72 to 2.93 Å, 2 Al at 2.78 to 2.98 Å and 2 La at 3.20 Å.", "No site between the atoms was calculated. Each cell was relaxed again after the As had been pushed 0.3 Å off its place, so that no symmetry could hold it. That lowered the cell's energy by 0.22 eV for the lone As on La2, and the results above are for that form. A lower form may still have been missed. Zero-point motion and the entropy of vibrations are left out."]}, "run_times": {"this_property": ["Choice of a supercell: 2 s on 16 vCPUs (AMD EPYC).", "r²SCAN single point, 12 runs: from 2.1 min (20 atoms, 360 k-points) to 16 min (60 atoms, 15 k-points, spin-polarised) on 16 vCPUs (AMD EPYC), summing to 70 min.", "r²SCAN single point (60 atoms, 120 k-points, spin-polarised): 17 min on 32 vCPUs (AMD EPYC).", "r²SCAN relaxation in a fixed cell, 14 runs (60 atoms, 15 k-points): from 74 s (5 steps) to 12 min (spin-polarised, 5 steps) on 16 vCPUs, summing to 46 min.", "Together these used 40 vCPU-hours.", "Its runs, timed or not, include those on the perfect crystal, but not any shared ones behind its elements' energies and its competing phases."]}}